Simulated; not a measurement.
{"material": "amorphous Ti₀.₆Ta₀.₄O₁.₈₉N₀.₂₁ on GaN", "family": "amorphous insulators on GaN and silicon carbide", "design": {"channel": "GaN", "host": "Ti", "guest": "Ta", "share": 0.4, "nitrogen": 0.1}, "what": "one cell of amorphous Ti₀.₆Ta₀.₄O₁.₈₉N₀.₂₁", "formula": "Ta13Ti20N7O62", "method": "Quenched from the melt with the learned potential PET-MAD, which also gave the vibrations, and relaxed with its cell in r²SCAN (our DFT code). The gap with vibrations is from one snapshot, so its difference from the gap at rest is noisy. A gap is at Γ. It passes over one filled level for every 20 anions, and up to as many empty ones that are spread over fewer than ten atoms. The optical permittivity is from r²SCAN in VASP.", "check_against_measurements": {"summary": "Barriers for holes were compared with 18 photoemission values from three groups, mostly of simple oxides on GaN. A change of insulator within one group's values was 0.63 eV off, against 1.03 eV for predicting no change, but among the metal oxides alone it was hardly better than predicting no change. Barriers for electrons failed the same check (1.6 eV off, no better than no change), and oxynitrides, the interface's own dipole and the other properties are unchecked.", "properties": {"barrier for holes": {"bar": "missed, with an error in a change of 0.63 eV, where 0.5 was allowed and predicting no change gives 1.03", "least_change_taken_as_resolved": "0.65 eV"}}, "failed": {"barrier for electrons": "an error in a change of 1.63 eV, against a bar of 0.50 and 1.60 for predicting no change"}}, "known_limit": "Against 12 measured cases on GaN and SiC, ten of this method's conduction edges were within about 0.8 eV, as often high as low. MgO's was about 3 eV too low, and that of an oxide of Al and Ti 1.5 eV too high. So a change in the barrier for electrons between insulators was no better than predicting none.", "caveats": ["By our own rule, a cell is partly crystallised if its cations' strongest Bragg peak is over half a perfect crystal's. Glassy ones have 0.15 to 0.4 of it, and some lie between.", "The hybrid's gaps of these glasses can miss those of real films by about 2 eV either way. Silica's is 9.9 eV against a measured 8.9 (Afanas'ev and Stesmans, 2000), and MgO's barriers on GaN are 2.3 eV for holes and 0.1 for electrons, against a measured 1.2 and 2.8 (Supardan and colleagues, 2019)."], "quench_ps": 14.1, "partly_crystallised": false, "density_g_cm3": 5.122, "optical_permittivity_zz": 4.892, "gap_ev": {"r2scan": 3.056, "hse06": 4.073, "dielectric_dependent_pbe0": 4.433, "dielectric_dependent_pbe0_with_vibrations": 4.375}, "cations": {"Ta": {"anions_around": 5.615, "median_bond_angstrom": 1.96}, "Ti": {"anions_around": 5.2, "median_bond_angstrom": 1.898}}, "largest_force_left_ev_angstrom": 0.023, "structure_from_learned_potential": {"lattice_angstrom": [[11.243, 0.0, 0.0], [0.0, 11.243, 0.0], [0.0, 0.0, 11.243]], "sites_fractional": [["O", 0.2033, 0.7795, 0.3168], ["O", 0.05, 0.6054, 0.9151], ["O", 0.5725, 0.8391, 0.3096], ["O", 0.9889, 0.3863, 0.1181], ["Ti", 0.4752, 0.957, 0.2018], ["Ti", 0.6635, 0.1849, 0.1519], ["N", 0.9924, 0.1329, 0.4265], ["Ti", 0.0009, 0.4249, 0.9589], ["O", 0.7352, 0.7262, 0.4626], ["O", 0.7631, 0.299, 0.4552], ["Ta", 0.3505, 0.5579, 0.7615], ["O", 0.9826, 0.3793, 0.3858], ["Ti", 0.0581, 0.6592, 0.7636], ["O", 0.0969, 0.757, 0.092], ["O", 0.319, 0.0794, 0.6704], ["Ta", 0.1326, 0.2376, 0.413], ["Ta", 0.7618, 0.6234, 0.6135], ["Ti", 0.8624, 0.0581, 0.5031], ["N", 0.7144, 0.443, 0.6407], ["Ti", 0.2321, 0.9492, 0.4005], ["O", 0.4895, 0.6363, 0.806], ["O", 0.0872, 0.0891, 0.7419], ["O", 0.4395, 0.7805, 0.135], ["Ta", 0.4079, 0.312, 0.0014], ["O", 0.0856, 0.2107, 0.2319], ["O", 0.8292, 0.0052, 0.3513], ["O", 0.8423, 0.2148, 0.2253], ["O", 0.5202, 0.8443, 0.8932], ["N", 0.3837, 0.4608, 0.629], ["N", 0.3667, 0.4528, 0.8921], ["O", 0.8741, 0.0358, 0.8183], ["N", 0.4738, 0.4517, 0.0997], ["O", 0.8153, 0.5166, 0.2846], ["Ta", 0.5328, 0.4658, 0.2599], ["N", 0.7081, 0.8278, 0.7052], ["O", 0.3063, 0.6894, 0.9761], ["O", 0.9036, 0.7036, 0.6916], ["O", 0.7746, 0.7615, 0.1845], ["O", 0.0539, 0.8424, 0.7739], ["N", 0.8003, 0.8314, 0.9212], ["Ti", 0.4441, 0.1632, 0.7232], ["Ti", 0.9457, 0.1747, 0.7747], ["Ta", 0.1521, 0.3732, 0.171], ["Ta", 0.5441, 0.7526, 0.4477], ["O", 0.166, 0.4529, 0.0112], ["O", 0.8501, 0.4698, 0.9277], ["O", 0.124, 0.3286, 0.5564], ["Ti", 0.8257, 0.3543, 0.3197], ["O", 0.216, 0.6591, 0.7305], ["Ti", 0.7371, 0.265, 0.6191], ["Ti", 0.6562, 0.7559, 0.8564], ["O", 0.2384, 0.114, 0.4354], ["O", 0.5547, 0.2689, 0.638], ["O", 0.9056, 0.9376, 0.5976], ["O", 0.1027, 0.9735, 0.2959], ["O", 0.387, 0.984, 0.0672], ["O", 0.0083, 0.2876, 0.876], ["O", 0.5833, 0.6092, 0.5571], ["Ti", 0.6251, 0.9612, 0.6469], ["Ta", 0.9552, 0.087, 0.265], ["O", 0.155, 0.5751, 0.4632], ["O", 0.8834, 0.5559, 0.5141], ["O", 0.5227, 0.8813, 0.5496], ["Ta", 0.8818, 0.8753, 0.7579], ["O", 0.8967, 0.1988, 0.6196], ["O", 0.705, 0.0852, 0.5728], ["O", 0.2783, 0.277, 0.0991], ["O", 0.2807, 0.9073, 0.8459], ["Ta", 0.0396, 0.4751, 0.5235], ["Ti", 0.1756, 0.6248, 0.0391], ["O", 0.3708, 0.9571, 0.3256], ["O", 0.2174, 0.3622, 0.3279], ["O", 0.3909, 0.2175, 0.86], ["O", 0.6591, 0.3435, 0.2291], ["O", 0.3885, 0.7051, 0.4335], ["O", 0.5477, 0.0468, 0.7564], ["Ti", 0.5923, 0.7395, 0.1557], ["O", 0.6023, 0.618, 0.2837], ["O", 0.964, 0.7276, 0.3214], ["Ti", 0.0622, 0.8192, 0.2332], ["O", 0.9441, 0.9405, 0.1535], ["Ti", 0.5074, 0.538, 0.9575], ["O", 0.6231, 0.8979, 0.103], ["O", 0.7777, 0.2735, 0.7847], ["O", 0.5712, 0.0895, 0.2359], ["O", 0.1796, 0.5555, 0.2016], ["O", 0.5478, 0.2267, 0.0461], ["Ti", 0.7371, 0.4336, 0.8213], ["Ta", 0.79, 0.9082, 0.0746], ["Ti", 0.8148, 0.671, 0.3198], ["Ta", 0.537, 0.435, 0.5726], ["O", 0.2021, 0.9022, 0.559], ["Ta", 0.1965, 0.9677, 0.7147], ["O", 0.7611, 0.0731, 0.0656], ["O", 0.5998, 0.418, 0.8984], ["O", 0.3817, 0.5243, 0.3064], ["O", 0.618, 0.6579, 0.0122], ["O", 0.0343, 0.5114, 0.6885], ["Ti", 0.3808, 0.852, 0.9693], ["O", 0.7187, 0.6094, 0.7854], ["Ti", 0.2618, 0.6234, 0.3477], ["O", 0.5266, 0.3893, 0.4159]]}, "structure_after_r2scan": {"lattice_angstrom": [[11.425, -0.097, -0.054], [-0.097, 11.001, 0.03], [-0.054, 0.03, 11.35]], "sites_fractional": [["O", 0.204, 0.7763, 0.3156], ["O", 0.053, 0.6094, 0.9117], ["O", 0.5657, 0.8362, 0.3073], ["O", 0.9924, 0.3851, 0.1108], ["Ti", 0.474, 0.9537, 0.2002], ["Ti", 0.6629, 0.1825, 0.1564], ["N", 0.9935, 0.1282, 0.4277], ["Ti", 0.0052, 0.4281, 0.9545], ["O", 0.7293, 0.7294, 0.4621], ["O", 0.7582, 0.2972, 0.4574], ["Ta", 0.3517, 0.5547, 0.7733], ["O", 0.9745, 0.3816, 0.3892], ["Ti", 0.0613, 0.6608, 0.7601], ["O", 0.1006, 0.7675, 0.0875], ["O", 0.3222, 0.086, 0.6649], ["Ta", 0.1281, 0.2417, 0.414], ["Ta", 0.7606, 0.6287, 0.6137], ["Ti", 0.8602, 0.0577, 0.5034], ["N", 0.7152, 0.4459, 0.6407], ["Ti", 0.2333, 0.9523, 0.3978], ["O", 0.491, 0.6333, 0.8126], ["O", 0.0937, 0.0935, 0.7309], ["O", 0.4417, 0.7785, 0.1275], ["Ta", 0.4069, 0.3013, 0.0079], ["O", 0.0812, 0.2125, 0.2344], ["O", 0.8258, 0.0031, 0.3533], ["O", 0.8411, 0.2155, 0.2306], ["O", 0.5225, 0.8464, 0.8921], ["N", 0.3891, 0.4544, 0.6446], ["N", 0.3742, 0.445, 0.9004], ["O", 0.8865, 0.0395, 0.8201], ["N", 0.4844, 0.4427, 0.0988], ["O", 0.8105, 0.5185, 0.2848], ["Ta", 0.5265, 0.4598, 0.2636], ["N", 0.7098, 0.8302, 0.7059], ["O", 0.3021, 0.6936, 0.967], ["O", 0.9004, 0.7026, 0.6984], ["O", 0.7696, 0.7606, 0.1888], ["O", 0.056, 0.8449, 0.767], ["N", 0.7999, 0.8338, 0.9212], ["Ti", 0.4452, 0.166, 0.7271], ["Ti", 0.9562, 0.1778, 0.7663], ["Ta", 0.1514, 0.3744, 0.1679], ["Ta", 0.5401, 0.7491, 0.4464], ["O", 0.1687, 0.4556, 0.0087], ["O", 0.8571, 0.4746, 0.9238], ["O", 0.1186, 0.3323, 0.5556], ["Ti", 0.8181, 0.3539, 0.324], ["O", 0.2166, 0.6514, 0.731], ["Ti", 0.7394, 0.2657, 0.6226], ["Ti", 0.6558, 0.7578, 0.8572], ["O", 0.2372, 0.1202, 0.431], ["O", 0.5594, 0.2666, 0.6416], ["O", 0.903, 0.9367, 0.5988], ["O", 0.1023, 0.9723, 0.2968], ["O", 0.3924, 0.9871, 0.0636], ["O", 0.0164, 0.291, 0.8695], ["O", 0.5812, 0.6113, 0.5622], ["Ti", 0.621, 0.9608, 0.6458], ["Ta", 0.9516, 0.0856, 0.2678], ["O", 0.1497, 0.5794, 0.4632], ["O", 0.8802, 0.5679, 0.5111], ["O", 0.5195, 0.8798, 0.547], ["Ta", 0.8825, 0.8762, 0.7598], ["O", 0.8961, 0.2015, 0.6146], ["O", 0.7058, 0.0838, 0.5755], ["O", 0.2782, 0.2759, 0.107], ["O", 0.2858, 0.9113, 0.8392], ["Ta", 0.0324, 0.4798, 0.5218], ["Ti", 0.1743, 0.6322, 0.0355], ["O", 0.3673, 0.9598, 0.3186], ["O", 0.2055, 0.375, 0.329], ["O", 0.3904, 0.2079, 0.8666], ["O", 0.6553, 0.3384, 0.2376], ["O", 0.3875, 0.6958, 0.431], ["O", 0.5455, 0.0455, 0.7548], ["Ti", 0.5917, 0.7361, 0.1564], ["O", 0.5983, 0.6129, 0.2868], ["O", 0.9642, 0.7267, 0.3196], ["Ti", 0.0648, 0.8176, 0.2326], ["O", 0.9412, 0.9381, 0.158], ["Ti", 0.522, 0.5277, 0.9579], ["O", 0.6244, 0.8968, 0.1027], ["O", 0.7872, 0.2749, 0.7814], ["O", 0.5755, 0.0832, 0.2415], ["O", 0.1752, 0.561, 0.1967], ["O", 0.5464, 0.2176, 0.0518], ["Ti", 0.7432, 0.4359, 0.8206], ["Ta", 0.7891, 0.9077, 0.0763], ["Ti", 0.8147, 0.6735, 0.3255], ["Ta", 0.5356, 0.434, 0.5781], ["O", 0.2063, 0.9024, 0.5555], ["Ta", 0.2003, 0.9695, 0.7091], ["O", 0.7637, 0.0749, 0.0693], ["O", 0.6102, 0.4077, 0.8978], ["O", 0.377, 0.5221, 0.2915], ["O", 0.6206, 0.6568, 0.013], ["O", 0.026, 0.512, 0.6857], ["Ti", 0.3844, 0.8548, 0.9639], ["O", 0.7152, 0.6112, 0.7868], ["Ti", 0.2576, 0.6167, 0.3451], ["O", 0.5156, 0.3894, 0.4222]]}, "run_times": ["r²SCAN and HSE06 on the channel's crystal in our DFT code (4 atoms): 11 s on 16 vCPUs (Intel Xeon).", "melt, quench and vibrations of the glass with PET-MAD, 6 runs (102 atoms): 1,533 to 1,703 s each on 4 vCPUs (AMD EPYC).", "r²SCAN relaxation of the glass in our DFT code, 6 runs (102 atoms): 271 to 496 s each on 16 vCPUs (AMD EPYC, Intel Xeon).", "levels of the glass in our DFT code, once with HSE06 and twice with dielectric-dependent PBE0, 6 runs (102 atoms): 257 to 975 s each on 16 vCPUs (AMD EPYC, Intel Xeon).", "melt and quench of the insulator on the channel with PET-MAD, 10 runs (285 atoms): 601 to 1,487 s each on 16 vCPUs (AMD EPYC, Intel Xeon).", "r²SCAN relaxation of the stack in our DFT code, 10 runs (375 atoms): 484 to 1,054 s each on 16 vCPUs (AMD EPYC, Intel Xeon)."]}